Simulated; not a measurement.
{"formula": "Mg3In", "space_group": "I4/mmm", "property": "optical response and colour of a metal", "method": {"name": "r²SCAN", "program": "dft", "known_error": "In our tests on 21 metals, its reflectance near 633 nm missed the measured one by 4 percentage points in the median, but by 19 to 28 in copper, TiN and AuAl₂, and in an earlier test by 38 in VN."}, "notes": ["The spectrum is that of independent particles, without local fields or spin–orbit coupling. The free electrons' damping isn't calculated, but taken as 0.1 eV. The transitions between bands are smeared by 0.1 eV, and their lifetimes, which would smooth peaks and dips, are left out.", "A reflectance is a flat surface's at normal incidence, and the colour is that of its mirror reflection in daylight. They and ε are means over polarisations. The film is free-standing and has that mean ε, and the sunlight is AM1.5G. The sphere is far smaller than the wavelength, and a value for a range is a mean over photon energy.", "The lowest plasmon is taken as the first energy at which ε₁ rises through zero with an ε₂ under 2, or under 5 if that zero is sharp. The strongest peak of energy loss can lie far higher. Over 8 eV ε₁ often grazes zero, so the plasmon can be many eV wide, and another zero could have counted. Its energy hasn't been tested against measurement."], "values": {"unscreened_plasma_energy_of_free_electrons_eV": 8.02, "least_unscreened_plasma_energy_over_polarisations_eV": 7.95, "polarisation_of_plasmon_and_onset": "none, as they are those of the mean ε", "lowest_plasmon_eV": 11.31, "interband_onset_eV": null, "reflectance_percent": {"450 nm": 86, "550 nm": 85, "633 nm": 87, "650 nm": 87}, "permittivity_at_633_nm": {"ε1": -33, "ε2": 15}, "interband_ε2": {"0.5 eV": 37, "0.75 eV": 42, "1 eV": 58, "1.25 eV": 47, "1.5 eV": 41, "2 eV": 14, "3 eV": 4.7, "5 eV": 0.96}, "plasmonic_quality_−ε1/ε2_at_633_nm": 2.2, "colour_CIELAB": {"L*": 94, "a*": 1, "b*": 0, "C*": 1}, "sunlight_absorbed_by_an_opaque_piece_percent": 14, "daylight_through_a_10_nm_film_percent": 19, "width_of_hyperbolic_range_eV": 0.0, "absorption_of_a_small_sphere_in_water_um2_per_um3": {"400 to 700 nm": 5.9, "700 to 1350 nm": 1.6}, "mean_interband_ε2_from_800_to_2500_nm": 47}, "structure": {"cell": {"a": 4.47, "c": 8.958}, "sites": [["Mg", "2a", 0, 0, 0], ["Mg", "4d", 0, 0.5, 0.25], ["In", "2b", 0, 0, 0.5]], "relaxed_in": "r²SCAN", "starting_structure": "a calculated one from the Alexandria database"}, "ground_state": {"method": "r²SCAN", "program": "dft", "energy_above_hull_meV_per_atom": 15, "magnetic_order": "none"}, "notes_on_the_results": {"notes": ["The free electrons' plasma energy is 8.02 eV (7.9 across c and 8.2 along c). With the transitions between bands, the lowest plasmon lies at 11.31 eV, where the mean ε₁ rises through zero and ε₂, with the free electrons' part, is 0.08.", "Up to 8 eV, the mean ε₂ of the transitions between bands has a local peak of 60 at 1.0 eV. It is already over 1 at 0.3 eV, the lowest energy that is looked at, so no onset is given. A clear window, in which it stays under 1 just above the plasmon, is looked for only where the plasmon lies under 5 eV.", "At 633 nm, depending on the polarisation, it reflects 86% across c and 89% along c, a contrast of 3 points.", "The absorption of a small sphere of it in water has no strong, clear peak between 0.5 and 5 eV, but rises to 179 μm² per μm³ by 5 eV. The sphere's plasmon needs ε₁ near −3.5 and a small ε₂.", "The remaining notes are on the crystal's structure and ground state.", "The crystal lies 15 meV per atom above another structure of this formula, one from the Materials Project in space group R-3m."]}, "run_times": {"this_property": ["r²SCAN single point with independent-particle optics (4 atoms, 800 k-points, 400-point k-mesh for the optics, 49 bands, k·p interpolation between the k-points): 42 s on 4 vCPUs (Intel Xeon)."]}}